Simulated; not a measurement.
{"formula": "NaRhF5", "space_group": "C2/c", "property": "magnetic ground state among collinear orders", "method": {"name": "r²SCAN", "program": "dft", "known_error": "On insulators without a U in our tests, it told rightly whether a magnet has a net moment or is an antiferromagnet in 124 of 135, missed measured ordered moments by 0.4 μB on average, and gave an order to 9 of 22 that really have none. Its competing phases and elements may have used any of our builds. Put on one zero, their energies agreed within 0.13 meV per atom in nine of ten, but about one magnetic run in fifty ended in another state."}, "notes": ["The moments are spins alone, and a site's is that within a sphere whose radius is about 0.4 of its atom's shortest bond. That holds only a third to three quarters of a 4d or 5d ion's spin.", "A label such as F2 counts that element's sites, in the structure's order."], "caution": "Some of these results are doubtful; see the notes after them.", "structure": {"cell": {"a": 9.037, "b": 6.56, "c": 7.502, "beta": 114.86}, "sites": [["Na", "4e", 0, 0.464, 0.25], ["Rh", "4a", 0, 0, 0], ["F", "4e", 0, 0.0956, 0.25], ["F", "8f", 0.0219, 0.2832, 0.9667], ["F", "8f", 0.2279, 0.0297, 0.6234]], "relaxed_in": "r²SCAN", "starting_structure": "a calculated one from the Alexandria database"}, "values": {"magnetic_order": "antiferromagnetic", "kind_of_order_is_decided_in_this_method": true, "net_moment_μB_per_formula_unit": 0.0, "site_moments_μB": {"Rh": [0.56, -0.56], "F2": [0.06, -0.06], "F3": [0.08, -0.08]}, "list_of_orders": [{"order": "spins opposed in all of the Rh–Rh pairs at 3.75 Å, none at 5.57 Å and all at 5.58 Å", "energy_meV_per_magnetic_atom": -1.6}, {"order": "spins opposed in all of the Rh–Rh pairs at 3.75 Å, half at 5.57 Å and half at 5.58 Å", "energy_meV_per_magnetic_atom": -1.5}, {"order": "the ground state's order (spins opposed in all of the Rh–Rh pairs at 3.75 Å, all at 5.57 Å and none at 5.58 Å)", "energy_meV_per_magnetic_atom": -1.4}, {"order": "spins opposed in half of the Rh–Rh pairs at 3.75 Å, half at 5.57 Å and all at 5.58 Å", "energy_meV_per_magnetic_atom": -1.2}, {"order": "parallel spins", "energy_meV_per_magnetic_atom": 0}]}, "ground_state": {"method": "r²SCAN", "program": "dft", "energy_above_hull_meV_per_atom": 1}, "notes_on_the_results": {"notes": ["By their coarse meshes of k-points, the list's energies can be several meV off.", "Spins are opposed in all of the Rh–Rh pairs at 3.75 Å. The spins form alternating (001) layers, 3.4 Å apart. The pairs that F bridges at over 140° are Rh–F–Rh at 3.75 Å (143°), all opposed.", "This is the lowest state found from ten collinear starts. The list's distances and energies, per Rh, are from rougher runs with fewer k-points, on the structure relaxed from parallel spins. With the full k-points, and relaxed only where that promised a gain, this state lies 1.4 meV per Rh below parallel spins. Relaxing this order promised next to no gain, so its structure is the one to which the parallel start relaxed. The order that is lowest in the list has no final run to set against this one, so the pattern of the opposed spins is in doubt. The list leaves out further states, from −0.8 up.", "Without a U, the gap in r²SCAN of a compound with moments on an open d shell can be several times too narrow.", "The ground state leaves out spin–orbit coupling, which is strong on Rh, and can change or remove the moments, and with them the order and any gap."]}}